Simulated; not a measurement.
{"formula": "CuSn2TeS3", "space_group": "R-3m", "property": "orbital make-up of the electronic states", "method": {"name": "r²SCAN+rVV10, with Löwdin's projections of the states", "program": "our DFT code", "known_error": "In our tests on 61 crystals, our DFT code and VASP agreed within 0.05 eV on a centre and 1 point on a share nine times in ten, but another choice of orbitals often changes a share by 10 to 60% of itself, and typically moves a centre by 0.1 eV, or by 0.3 for an early metal's d and 0.7 for a metal's p."}, "notes": ["Our DFT code projects the states on free atoms' orbitals, made orthogonal by Löwdin's method, and our own script averages over energy, so counts and shares are approximate.", "A shell's centre is the mean energy of the middle 80% of its filled states, over all its element's atoms, and its marks are the means around their 10% and 90% points. Its count includes its share of the bonds, so a formally empty shell has one too.", "Energies are from the valence-band top, and states are counted down to −12 eV, or −17 for Sn 5s, Sn 5p, Te 5s, Te 5p and S 3p. A shell may have gaps between its marks, so its centre is a mean and needn't be a level. Weight in a distant band can pull a mark far out, and the centre too.", "The shares of the highest filled and the lowest empty state are means over any states that are degenerate with them. Those within 0.3 eV can differ, since a flatter band nearby can outweigh that state.", "The rest of the states lies in shells that aren't named, such as most elements' outer s, or in no orbital, as between the atoms. Most metals' empty p shells aren't projected on, so their neighbours' counts and shares take in part of that weight.", "These states are calculated without spin–orbit coupling, which would split Sn 5p and Te 5p.", "The remaining notes are on the crystal's structure and ground state.", "r²SCAN+rVV10 puts Cu's and Ag's filled d levels too high, so such a compound's gap is typically 0.6 to 1.1 eV too narrow, and can close."], "values": {"filled_shells": {"Cu 3d": {"electrons_per_atom": 9.7, "centre_eV": -2.17, "lower_mark_eV": -3.8, "upper_mark_eV": -1.0}, "Sn 5s": {"electrons_per_atom": 1.4, "centre_eV": -7.3, "lower_mark_eV": -12.7, "upper_mark_eV": -1.8}, "Sn 5p": {"electrons_per_atom": 1.9, "centre_eV": null, "lower_mark_eV": null, "upper_mark_eV": -2.0}, "Te 5s": {"electrons_per_atom": 1.8, "centre_eV": -10.97, "lower_mark_eV": -11.6, "upper_mark_eV": -6.2}, "Te 5p": {"electrons_per_atom": 4.3, "centre_eV": -2.43, "lower_mark_eV": -5.6, "upper_mark_eV": -0.9}, "S 3p": {"electrons_per_atom": 4.7, "centre_eV": -3.47, "lower_mark_eV": -6.4, "upper_mark_eV": -1.0}}, "shares_within_0.3_eV_of_the_valence_band_top_percent": {"S 3p": 58, "Sn 5s": 24, "Cu 3d": 13, "Te 5p": 1, "Sn 5p": 1, "the rest": 4}, "shares_within_0.3_eV_of_the_conduction_band_bottom_percent": {"S 3p": 41, "Sn 5s": 28, "Cu 3d": 12, "Te 5p": 9, "Sn 5p": 2, "the rest": 7}, "shares_of_the_highest_filled_state_percent": {"S 3p": 60, "Sn 5s": 26, "Cu 3d": 10, "Te 5p": 1, "the rest": 3}, "shares_of_the_lowest_empty_state_percent": {"S 3p": 44, "Sn 5s": 25, "Cu 3d": 17, "Te 5p": 5, "Sn 5p": 2, "the rest": 7}}, "structure": {"cell": {"a": 7.6, "c": 20.233}, "sites": [["Cu", "6c", 0, 0, 0.4336], ["Sn", "3a", 0, 0, 0], ["Sn", "9d", 0.5, 0, 0.5], ["Te", "6c", 0, 0, 0.2602], ["S", "18h", 0.1628, 0.8372, 0.0962]], "relaxed_in": "r²SCAN+rVV10", "starting_structure": "a calculated one from the Alexandria database"}, "ground_state": {"method": "r²SCAN+rVV10", "program": "our DFT code", "energy_above_hull_meV_per_atom": 51, "magnetic_order": "none"}, "notes_on_the_results": {"notes": ["Part of Sn 5p lies far down, among the s bands, which pull its lower mark down to −13.6 eV, and can pull its centre too, which comes out at −5.77 eV, so neither is given as a value."]}, "run_times": {"this_property": ["Our DFT code, r²SCAN+rVV10 single point with density of states (14 atoms, 5×5×5 k-mesh, 9×9×9 k-mesh for the density of states): 26 s on 16 vCPUs (AMD EPYC)."]}}